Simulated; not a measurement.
{"formula": "AuSn2Se", "space_group": "R-3m", "property": "Mössbauer parameters", "of": {"nucleus": "119Sn"}, "method": {"name": "r²SCAN+rVV10", "program": "dft", "known_error": "In our tests its isomer shifts missed 27 measured ones by 0.12 mm/s on average, and its splittings were typically a quarter off, and too large for tin(II)."}, "notes": ["The parameters are for atoms at rest. Velocities are for the γ ray of 23.87 keV. The splitting has the sign of eQVzz, for the excited level's tabulated quadrupole moment Q of −132 mb (Stone, IAEA, INDC(NDS)-0833, 2021).", "The isomer shift is against CaSnO₃ or SnO₂, from the density at the nucleus by a straight line that is fitted to the measured shifts of 27 sites. How well it ranks similar crystals hasn't been tested.", "Spin–orbit coupling is left out, which can move the gradients at and beside Au and Sn. In our tests it moved some heavy elements' by next to nothing, and Bi's in Bi₂Se₃ by over half."], "values": {"sites": {"Sn": {"isomer_shift_mm_per_s": 2.75, "quadrupole_splitting_mm_per_s": -0.12, "Vzz_1e21_V_per_m2": 1.49, "asymmetry": 0, "Vzz_axis": "along c"}}}, "structure": {"cell": {"a": 3.92, "c": 21.503}, "sites": [["Au", "3a", 0, 0, 0], ["Sn", "6c", 0, 0, 0.2547], ["Se", "3b", 0, 0, 0.5]], "relaxed_in": "r²SCAN+rVV10", "starting_structure": "a calculated one from the Alexandria database"}, "ground_state": {"method": "r²SCAN+rVV10", "program": "dft", "energy_above_hull_meV_per_atom": 69, "magnetic_order": "none"}, "notes_on_the_results": {"notes": ["At Sn, a coarser mesh of k-points changes the quadrupole splitting by 0.01 mm/s.", "By Löwdin's projections, Sn's valence shell holds 1.75 s and 2.25 p electrons, of which the p orbital along the axis of Vzz holds 0.74 electrons, and the two across it 0.75 each on average. These counts move charge from anions to cations, so they compare only between sites with like neighbours, and to about 0.03 electron. In our tests an imbalance of under 0.2 electron followed the gradient poorly. In a few test crystals an s electron was worth about +3.6 mm/s of shift, and a p electron −0.4."]}, "run_times": {"this_property": ["r²SCAN+rVV10 single point with electric field gradients, 2 runs (4 atoms): 10 s (4,624 k-points) and 18 s (13,500 k-points) on 16 vCPUs (AMD EPYC).", "r²SCAN+rVV10 single point (4 atoms, 2,704 k-points): 30 s on 4 vCPUs (AMD EPYC).", "Together these used 9.5 vCPU-minutes."]}}